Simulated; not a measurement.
{"material": "ScRe₂ on α-Ga₂O₃(0001)", "family": "contacts to zinc oxide and gallium oxide", "design": {"semiconductor": "alpha-Ga2O3", "face": "(0001)", "contact": "ScRe2"}, "name": "ScRe₂ on α-Ga₂O₃(0001)", "semiconductor": "alpha-Ga2O3", "semiconductor_face": "(0001)", "contact": "ScRe2", "contact_structure": "relaxed from COD 1522214", "contact_space_group": "P6_3/mmc", "spin": "none, so any magnetic order is left out", "terminating_element": null, "segregated_element": null, "method": "Periodic cells of alternating semiconductor and contact, each with two interfaces and its own orientation of the contact, which takes the strain. The learned potential PET-MAD chose each cell's endings and arrangement. Our DFT code then relaxed all but the semiconductor's middle in r²SCAN (PAW, 480 eV). A barrier joins r²SCAN's Fermi level to the bulk's HSE06 band edges through the electrostatic potential in that middle, with spin–orbit coupling in the valence edge. It and the interface energy are means of the cell's two interfaces. The interface energy is against the bulk semiconductor and the strained contact, whose strain energy is the learned potential's, at the chemical potentials given, which are in the middle of any range that is left free, and against the pure element for any added atoms. That with no reservoir has each cell at the potentials that favour it least, of those that the two crystals allow. A relaxation has settled once its forces are under 0.12 eV/Å and the next step promises under 0.03 eV, or once they are under 0.35 eV/Å and two steps have gained under 0.03 eV.", "check_against_measurements": {"summary": "This method failed its comparison with measurements on such contacts. Against published electron barriers of 28 contacts on ZnO and β-Ga₂O₃, it was 0.57 eV off (root mean square), and 0.28 eV too low on average. The difference between two contacts was 0.75 eV off, which is worse than the 0.25 eV of predicting none, as it makes barriers vary with the metal far more than measured ones do. Compounds and interface energies are unchecked. That comparison came before the search was made to favour stoichiometric faces, and a rerun of most of its cases was still worse than predicting none. The calculated gaps of ZnO and β-Ga₂O₃ are only 2.50 and 4.19 eV, against a measured 3.35 (as quoted in Allen's thesis, University of Canterbury, 2008) and 4.88 (as quoted by Mock et al., Physical Review B 96, 245205, 2017), so hole barriers are probably too low. So these values are this method's, and aren't known to be a real contact's.", "properties": {}}, "notes": ["every interface is clean and at 0 K; the search lets the outer 3 to 4 Å of each crystal mix, which for a reactive metal can take up most or all of the contact, as that may be only 11 Å thick", "the search is short and can miss the lowest arrangement, and the barriers have no image lowering or band bending", "the k-mesh is shifted to leave out the zone's centre, so states at a band's very edge aren't sampled; a negative barrier means that the Fermi level lies in the band, and its size is rough", "VASP supplied the band edges' small steps from the k-mesh to the true extrema, and the spin–orbit shift", "in choosing the cells, any more or less O than a stoichiometric face has was priced at whichever end of the semiconductor's range of chemical potentials favours it least"], "caution": "Some of these results are doubtful; see the notes after them.", "electron_barrier_eV": 0.39, "hole_barrier_eV": 4.23, "hse06_band_gap_eV": 4.62, "interface_energy_J_per_m2": -3.26, "interface_energy_with_no_reservoir_J_per_m2": -0.51, "values_are": "means over the cells", "cells_without_a_result": 0, "barrier_standard_error_eV": 0.62, "barrier_standard_error_is": "from the difference between a cell's two interfaces", "chemical_potentials_against_the_elements_eV": {"Ga": -2.59, "O": -1.72, "Sc": -0.59, "Re": -0.3}, "cells": [{"contact_face": "(10-10)", "contact_strains_percent": [0.8, -5.3], "area_angstrom2": 43.0, "formula": "Ga40O66Re25Sc20", "electron_barrier_eV": 0.39, "hole_barrier_eV": 4.23, "interface_energy_J_per_m2": -3.26, "rough_electron_barriers_at_the_semiconductors_upper_and_lower_faces_from_the_field_in_its_middle_eV": [1.02, -0.23], "k_mesh": [6, 4, 1], "largest_force_eV_per_angstrom": 0.079, "relaxation_settled": true, "thickest_mixed_layer_angstrom": 2.8, "contact_atoms": 45, "contact_atoms_over_3.6_angstrom_from_the_semiconductors": 24, "structure_from_the_learned_potential": {"lattice_angstrom": [[4.984, 0.0, 0.0], [0.0, 8.633, 0.0], [2.337, 2.092, 42.522]], "species": ["Re", "Re", "Re", "Re", "Sc", "Sc", "Re", "O", "Sc", "O", "Sc", "Sc", "Sc", "O", "O", "O", "O", "Ga", "Ga", "Ga", "Ga", "O", "O", "O", "O", "O", "O", "Ga", "Ga", "Ga", "Ga", "O", "O", "O", "O", "O", "O", "Ga", "Ga", "Ga", "Ga", "O", "O", "O", "O", "O", "O", "Ga", "Ga", "Ga", "Ga", "O", "O", "O", "O", "O", "O", "Ga", "Ga", "Ga", "Ga", "O", "O", "O", "O", "O", "O", "Ga", "Ga", "Ga", "Ga", "O", "O", "O", "O", "O", "O", "Ga", "Ga", "Ga", "Ga", "O", "O", "O", "O", "O", "O", "Ga", "Ga", "Ga", "Ga", "O", "O", "O", "O", "O", "O", "Ga", "Ga", "Ga", "Ga", "O", "O", "O", "O", "O", "Ga", "O", "Ga", "Ga", "Sc", "O", "Ga", "O", "Sc", "O", "Sc", "O", "Sc", "O", "Re", "O", "Sc", "Re", "Sc", "Re", "Re", "Re", "Re", "Re", "Re", "Sc", "Sc", "Re", "Re", "Sc", "Sc", "Re", "Re", "Re", "Re", "Re", "Re", "Sc", "Sc", "Re", "Re", "Sc", "Sc", "Re", "Re"], "cartesian_positions_angstrom": [[1.961, 0.834, -16.306], [1.94, 5.232, -16.28], [3.279, 7.316, -15.492], [0.685, 7.352, -15.471], [4.488, 1.306, -15.015], [4.44, 4.71, -14.894], [1.956, 3.11, -14.792], [3.235, 3.89, -13.313], [2.053, 0.739, -13.296], [4.078, 0.979, -12.903], [2.061, 5.564, -12.764], [4.554, 7.635, -12.759], [4.948, 2.922, -12.434], [1.431, 1.698, -11.633], [0.733, 4.553, -11.569], [1.111, 7.215, -11.497], [3.478, 6.413, -11.436], [2.781, 2.404, -10.647], [0.03, 5.863, -10.372], [2.46, 7.285, -9.847], [4.92, 2.896, -9.577], [1.733, 2.924, -9.118], [1.547, 5.809, -9.091], [4.231, 7.145, -9.069], [1.738, 0.148, -9.023], [4.218, 4.559, -9.002], [4.05, 1.413, -8.887], [0.067, 8.622, -8.136], [2.472, 4.406, -8.097], [2.539, 1.38, -7.613], [4.958, 5.79, -7.521], [3.245, 3.022, -6.807], [0.961, 4.331, -6.79], [0.808, 1.339, -6.775], [3.228, 5.659, -6.757], [0.771, 7.319, -6.758], [3.498, 8.61, -6.728], [-0.0, 2.87, -5.914], [2.491, 7.214, -5.875], [4.974, 0.005, -5.299], [2.495, 4.309, -5.284], [1.729, 8.51, -4.506], [4.221, 1.579, -4.52], [1.514, 2.874, -4.518], [4.238, 4.193, -4.528], [1.729, 5.882, -4.515], [4.008, 7.188, -4.498], [2.492, 1.439, -3.657], [0.0, 5.755, -3.657], [0.0, 2.878, -3.064], [2.492, 7.194, -3.064], [0.757, 4.445, -2.24], [3.249, 2.75, -2.24], [0.979, 1.439, -2.24], [3.249, 0.128, -2.24], [0.757, 7.066, -2.24], [3.471, 5.755, -2.24], [2.492, 4.316, -1.417], [0.0, 0.0, -1.417], [2.492, 1.439, -0.823], [0.0, 5.755, -0.823], [4.228, 1.311, 0.0], [1.736, 3.006, 0.0], [4.005, 4.316, 0.0], [1.736, 5.627, 0.0], [4.228, 7.322, 0.0], [1.513, 8.633, 0.0], [0.0, 2.878, 0.823], [2.492, 7.194, 0.823], [2.492, 4.316, 1.417], [4.984, 8.633, 1.417], [3.249, 5.884, 2.24], [0.757, 4.188, 2.24], [3.471, 2.878, 2.24], [0.757, 1.567, 2.24], [3.249, 8.505, 2.24], [0.979, 7.194, 2.24], [0.0, 5.755, 3.064], [2.492, 1.439, 3.064], [0.0, 2.878, 3.657], [2.492, 7.194, 3.657], [1.727, 2.767, 4.498], [4.241, 4.45, 4.541], [1.527, 5.739, 4.518], [4.226, 7.046, 4.505], [1.733, 0.134, 4.473], [3.998, 1.451, 4.473], [2.499, 4.308, 5.311], [4.985, 8.642, 5.248], [0.002, 5.73, 5.935], [2.482, 1.472, 5.872], [3.489, 8.644, 6.65], [0.806, 7.268, 6.714], [3.244, 3.013, 6.74], [0.778, 1.333, 6.73], [3.21, 5.656, 6.854], [0.922, 4.325, 6.891], [2.575, 7.28, 7.563], [4.933, 2.838, 7.776], [0.055, 8.57, 8.001], [2.432, 4.299, 8.118], [1.705, 8.342, 8.889], [4.283, 1.396, 8.926], [4.091, 7.25, 8.995], [4.017, 4.065, 9.065], [1.572, 2.81, 9.028], [2.536, 1.254, 9.351], [1.618, 5.252, 9.836], [4.696, 5.231, 10.296], [4.384, 7.708, 10.85], [1.883, 3.469, 11.086], [2.352, 1.503, 11.195], [2.314, 6.32, 11.344], [5.003, 3.73, 11.652], [1.544, 0.354, 12.534], [2.372, 3.376, 13.225], [4.379, 3.415, 13.515], [1.084, 7.15, 13.585], [4.101, 6.964, 13.737], [0.383, 1.569, 13.783], [1.832, 5.241, 13.806], [2.978, 0.172, 14.013], [1.809, 2.454, 15.214], [4.302, 0.873, 15.459], [1.748, 7.805, 15.493], [2.974, 5.184, 15.962], [0.53, 5.083, 16.09], [4.273, 2.981, 16.817], [4.246, 7.274, 16.921], [0.57, 0.809, 17.756], [2.976, 0.831, 17.777], [1.774, 3.498, 18.358], [1.761, 6.722, 18.424], [4.256, 5.112, 18.492], [1.758, 0.802, 19.998], [4.254, 2.445, 19.973], [4.251, 7.794, 20.011], [0.486, 5.11, 20.719], [3.042, 5.116, 20.706], [1.754, 2.975, 21.528], [1.754, 7.25, 21.544], [3.032, 0.8, 22.339], [0.477, 0.798, 22.365], [4.246, 3.476, 23.07], [4.244, 6.754, 23.093], [1.746, 5.117, 23.118], [4.254, 0.786, 24.581], [1.77, 2.422, 24.601], [1.768, 7.797, 24.64], [2.969, 5.121, 25.302], [0.538, 5.116, 25.374]]}, "structure_relaxed_in_r2scan": {"lattice_angstrom": [[4.984, 0.0, 0.0], [0.0, 8.633, 0.0], [2.269, 2.004, 42.533]], "species": ["Re", "Re", "Re", "Re", "Sc", "Sc", "Re", "O", "Sc", "O", "Sc", "Sc", "Sc", "O", "O", "O", "O", "Ga", "Ga", "Ga", "Ga", "O", "O", "O", "O", "O", "O", "Ga", "Ga", "Ga", "Ga", "O", "O", "O", "O", "O", "O", "Ga", "Ga", "Ga", "Ga", "O", "O", "O", "O", "O", "O", "Ga", "Ga", "Ga", "Ga", "O", "O", "O", "O", "O", "O", "Ga", "Ga", "Ga", "Ga", "O", "O", "O", "O", "O", "O", "Ga", "Ga", "Ga", "Ga", "O", "O", "O", "O", "O", "O", "Ga", "Ga", "Ga", "Ga", "O", "O", "O", "O", "O", "O", "Ga", "Ga", "Ga", "Ga", "O", "O", "O", "O", "O", "O", "Ga", "Ga", "Ga", "Ga", "O", "O", "O", "O", "O", "Ga", "O", "Ga", "Ga", "Sc", "O", "Ga", "O", "Sc", "O", "Sc", "O", "Sc", "O", "Re", "O", "Sc", "Re", "Sc", "Re", "Re", "Re", "Re", "Re", "Re", "Sc", "Sc", "Re", "Re", "Sc", "Sc", "Re", "Re", "Re", "Re", "Re", "Re", "Sc", "Sc", "Re", "Re", "Sc", "Sc", "Re", "Re"], "cartesian_positions_angstrom": [[1.92, 0.877, -16.289], [1.909, 5.252, -16.285], [3.199, 7.343, -15.427], [0.621, 7.37, -15.321], [4.44, 1.392, -14.984], [4.391, 4.663, -14.918], [1.855, 3.104, -14.765], [3.269, 3.959, -13.263], [2.013, 0.738, -13.3], [4.042, 1.018, -12.867], [2.005, 5.561, -12.833], [4.509, 7.684, -12.679], [4.972, 2.953, -12.467], [1.393, 1.676, -11.556], [0.777, 4.492, -11.432], [1.06, 7.196, -11.389], [3.435, 6.394, -11.389], [2.761, 2.454, -10.678], [0.005, 5.851, -10.372], [2.423, 7.252, -9.876], [4.931, 2.897, -9.61], [1.746, 2.897, -9.079], [1.52, 5.806, -9.006], [4.206, 7.121, -9.015], [1.748, 0.103, -8.969], [4.206, 4.537, -8.98], [4.062, 1.404, -8.905], [0.058, 8.614, -8.146], [2.472, 4.4, -8.089], [2.534, 1.374, -7.652], [4.965, 5.792, -7.544], [3.237, 3.01, -6.778], [0.962, 4.335, -6.754], [0.808, 1.335, -6.754], [3.24, 5.647, -6.721], [0.754, 7.316, -6.713], [3.494, 8.622, -6.705], [-0.005, 2.868, -5.922], [2.491, 7.214, -5.885], [4.978, 0.007, -5.311], [2.493, 4.308, -5.29], [1.729, 8.507, -4.483], [4.228, 1.579, -4.498], [1.511, 2.876, -4.494], [4.233, 4.187, -4.499], [1.733, 5.881, -4.489], [4.004, 7.194, -4.478], [2.492, 1.439, -3.657], [0.0, 5.755, -3.657], [0.0, 2.878, -3.064], [2.492, 7.194, -3.064], [0.757, 4.445, -2.24], [3.249, 2.75, -2.24], [0.979, 1.439, -2.24], [3.249, 0.128, -2.24], [0.757, 7.066, -2.24], [3.471, 5.755, -2.24], [2.492, 4.316, -1.417], [0.0, 0.0, -1.417], [2.492, 1.439, -0.823], [0.0, 5.755, -0.823], [4.228, 1.311, 0.0], [1.736, 3.006, 0.0], [4.005, 4.316, 0.0], [1.736, 5.627, 0.0], [4.228, 7.322, 0.0], [1.513, 8.633, 0.0], [0.0, 2.878, 0.823], [2.492, 7.194, 0.823], [2.492, 4.316, 1.417], [4.984, 8.633, 1.417], [3.249, 5.884, 2.24], [0.757, 4.188, 2.24], [3.471, 2.878, 2.24], [0.757, 1.567, 2.24], [3.249, 8.505, 2.24], [0.979, 7.194, 2.24], [0.0, 5.755, 3.064], [2.492, 1.439, 3.064], [0.0, 2.878, 3.657], [2.492, 7.194, 3.657], [1.736, 2.772, 4.474], [4.238, 4.451, 4.516], [1.527, 5.731, 4.484], [4.231, 7.05, 4.468], [1.728, 0.137, 4.439], [4.0, 1.446, 4.441], [2.498, 4.313, 5.335], [4.989, 8.64, 5.242], [0.004, 5.727, 5.94], [2.49, 1.478, 5.875], [3.486, 8.638, 6.6], [0.819, 7.277, 6.664], [3.257, 3.013, 6.717], [0.772, 1.334, 6.688], [3.211, 5.645, 6.809], [0.947, 4.322, 6.858], [2.594, 7.277, 7.555], [4.949, 2.836, 7.778], [0.057, 8.575, 7.978], [2.443, 4.293, 8.147], [1.698, 8.346, 8.842], [4.272, 1.397, 8.885], [4.064, 7.264, 8.895], [4.073, 4.089, 9.007], [1.588, 2.786, 9.001], [2.541, 1.226, 9.365], [1.662, 5.21, 9.838], [4.734, 5.178, 10.329], [4.436, 7.642, 10.782], [1.873, 3.42, 11.125], [2.328, 1.45, 11.184], [2.45, 6.221, 11.362], [4.991, 3.724, 11.678], [1.472, 0.258, 12.486], [2.327, 3.258, 13.229], [4.309, 3.363, 13.553], [0.979, 7.072, 13.537], [3.998, 6.843, 13.76], [0.316, 1.502, 13.726], [1.731, 5.134, 13.781], [2.91, 0.043, 13.956], [1.732, 2.362, 15.175], [4.211, 0.814, 15.371], [1.653, 7.768, 15.459], [2.853, 5.095, 15.977], [0.403, 5.032, 16.082], [4.167, 2.884, 16.821], [4.152, 7.229, 16.902], [0.447, 0.736, 17.725], [2.876, 0.756, 17.776], [1.68, 3.448, 18.354], [1.662, 6.654, 18.417], [4.15, 5.046, 18.461], [1.68, 0.734, 19.994], [4.171, 2.356, 20.007], [4.157, 7.747, 20.034], [0.402, 5.044, 20.715], [2.945, 5.048, 20.702], [1.675, 2.893, 21.557], [1.668, 7.206, 21.561], [2.955, 0.737, 22.397], [0.402, 0.734, 22.375], [4.166, 3.435, 23.084], [4.165, 6.674, 23.091], [1.68, 5.054, 23.096], [4.167, 0.731, 24.684], [1.682, 2.331, 24.682], [1.677, 7.772, 24.702], [2.895, 5.061, 25.344], [0.445, 5.057, 25.363]]}}], "notes_on_the_results": {"notes": ["in cell 1 one or more of the contact's atoms have at least four O neighbours, as in their oxide, which the mixed layer's thickness can miss; the barrier is that of this reacted interface", "in cell 1 the two interfaces together hold much more O than the semiconductor's formula gives, as the search could add and remove atoms; a real contact with less O to draw on could have another barrier", "at electron barriers under 0.27 eV the Fermi level is inside r²SCAN's own conduction band, whose electrons may hold the barrier up", "in its cell the two crystals have mixed, so the interface isn't abrupt: the barrier there is that of the mixed layer found, and not of the contact's own crystal and face, and the interface energy includes the heat of that reaction, as far as this thin cell and short search let it go", "the search could add or remove atoms at the chemical potentials given, as if from a reservoir, and the interface energy includes what that gained; had the two crystals been their only source, with pure elements left over, the same cells would give −0.51 J/m², or less if those elements reacted in turn"]}, "run_times": ["structure search with the learned potential PET-MAD, 2 runs (151 to 156 atoms): 472 to 1,284 s each on 16 vCPUs (AMD EPYC, Intel Xeon).", "r²SCAN relaxation in our DFT code (151 atoms): 1,219 s on 16 vCPUs (Intel Xeon).", "r²SCAN single point in our DFT code (151 atoms): 990 s on 16 vCPUs (AMD EPYC)."]}